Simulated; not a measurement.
{"formula": "Tl2HgNpBr6", "space_group": "R3", "property": "magnetic ground state among collinear orders", "method": {"name": "r²SCAN+rVV10", "program": "dft", "known_error": "On compounds of Ce, Yb and the actinides in our tests, it told rightly whether a magnet has a net moment or is an antiferromagnet in 29 of 41, and gave moments to 30 of 43 that have no magnetic order."}, "notes": ["The moments are spins alone, and a site's is that within a sphere whose radius is about 0.4 of its atom's shortest bond.", "A label such as Br1 counts that element's sites, in the structure's order.", "The values with spin–orbit coupling rest on a further run, with no atom moved and the spins started along c. All the others leave it out. A small change in an actinide's spin doesn't show that the coupling matters little.", "A partly filled 5f shell has several states in r²SCAN, and a calculation can end in one that is up to 0.1 eV per atom above the lowest, with another gap and another ranking of the magnetic orders.", "The moments on neptunium are the spins alone, without the orbital moment, which opposes the spin and is usually as large or larger. The real moments on neptunium, and their order, may be quite different, or they may vanish.", "r²SCAN puts the filled 5f levels of neptunium too high and the empty ones too low, so the real gap may be much wider than r²SCAN's, as it was by 1.5 to 2 eV in our tests of three dioxides."], "caution": "Some of these results are doubtful; see the notes after them.", "values": {"magnetic_order": "ferromagnetic", "kind_of_order_is_decided_in_this_method": false, "net_moment_μB_per_formula_unit": 3.0, "magnetisation_T": 0.088, "site_moments_μB": {"Np": 2.97, "Br1": -0.03}, "with_spin_orbit": {"sizes_of_spin_moments_μB": {"Np": 2.82}, "net_spin_moment_μB_per_formula_unit": 2.88}, "without_it_on_the_same_k_points": {"sizes_of_spin_moments_μB": {"Np": 2.97}, "net_spin_moment_μB_per_formula_unit": 3.0}, "list_of_orders": [{"order": "spins opposed in 2/3 of the Np–Np pairs at 7.62 Å and 2/3 at 9.02 Å", "energy_meV_per_magnetic_atom": -0.5}, {"order": "spins opposed in 1/3 of the Np–Np pairs at 7.62 Å and 1/6 at 9.02 Å", "energy_meV_per_magnetic_atom": -0.3}, {"order": "spins opposed in 2/3 of the Np–Np pairs at 7.62 Å and half at 9.02 Å", "energy_meV_per_magnetic_atom": -0.2}, {"order": "parallel spins", "energy_meV_per_magnetic_atom": 0}]}, "structure": {"cell": {"a": 7.618, "c": 23.629}, "sites": [["Tl", "3a", 0, 0, 0], ["Tl", "3a", 0, 0, 0.4659], ["Hg", "3a", 0, 0, 0.1446], ["Np", "3a", 0, 0, 0.6367], ["Br", "9b", 0.069, 0.7448, 0.5684], ["Br", "9b", 0.0855, 0.3409, 0.371]], "relaxed_in": "r²SCAN+rVV10", "starting_structure": "a calculated one from the Alexandria database"}, "ground_state": {"method": "r²SCAN+rVV10", "program": "dft", "energy_above_hull_meV_per_atom": 141}, "notes_on_the_results": {"notes": ["By their coarse meshes of k-points, the list's energies can be several meV off.", "The lowest orders that were compared lie within 1 meV per magnetic atom of each other, so in this method the crystal would order only below about 10 K, if at all, unless other pairs of spins couple more strongly.", "The crystal's relaxation moved far from the starting structure.", "The magnetic order is undecided, since the lowest states are too close to rank with confidence. One of them has opposed spins and no net moment, and the values are for another.", "This is the lowest state found from 11 collinear starts. The list's distances and energies, per Np, are from rougher runs with fewer k-points, on the structure relaxed from parallel spins. With the full k-points, and relaxed only where that promised a gain, the best other state lies 0.2 meV per Np higher. The gap depends on the order: in r²SCAN+rVV10 and on the same k-points, another state, with opposed spins and no net moment, has a gap that is 0.08 eV wider. The list leaves out further states, from +0.1 up."]}}